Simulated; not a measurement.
{"formula": "C6H6O2S", "space_group": "P2_1/c", "property": "band gap under pressure", "method": {"name": "r²SCAN+rVV10, from cells of slightly less and more volume with the shape and atoms relaxed, at 0 K", "program": "dft", "known_error": "In our tests of r²SCAN on nine mostly stiff crystals without moments, the gap's dE/d ln V was on average 1.0 eV from the measured one and its dE/dP 7 meV per GPa, though a soft crystal's error per GPa can be many times that."}, "notes": ["Its molecules, chains or layers are only weakly bound to one another, so the modulus, and any slope per GPa, is rough.", "The remaining notes are on the crystal's structure and ground state.", "In a crystal of molecules, the gap in r²SCAN+rVV10 was typically 35 to 45% narrower than by G₀W₀ in our tests."], "structure": {"cell": {"a": 5.329, "b": 8.504, "c": 13.486, "beta": 99.88}, "sites": [["C", "4e", 0.0661, 0.1331, 0.3066], ["C", "4e", 0.0756, 0.7164, 0.5335], ["C", "4e", 0.1269, 0.1819, 0.4797], ["C", "4e", 0.1353, 0.7321, 0.2117], ["C", "4e", 0.2204, 0.6877, 0.6315], ["C", "4e", 0.2941, 0.1435, 0.5755], ["H", "4e", 0.1453, 0.0677, 0.2503], ["H", "4e", 0.224, 0.1958, 0.639], ["H", "4e", 0.2312, 0.7527, 0.7885], ["H", "4e", 0.2863, 0.575, 0.4791], ["H", "4e", 0.3106, 0.0164, 0.5863], ["H", "4e", 0.4859, 0.1884, 0.5742], ["O", "4e", 0.1398, 0.6437, 0.4531], ["O", "4e", 0.1921, 0.1061, 0.3996], ["S", "4e", 0.4707, 0.5642, 0.6459]], "relaxed_in": "r²SCAN+rVV10", "starting_structure": "a measured one from the Crystallography Open Database"}, "values": {"gap_slope_with_pressure_meV_per_GPa": -99.3, "gap_slope_with_log_volume_eV": 1.35, "least_direct_gap_slope_with_log_volume_eV": 1.16, "hydrostatic_bulk_modulus_GPa": 13.6}, "ground_state": {"method": "r²SCAN+rVV10", "program": "dft", "energy_above_hull_meV_per_atom": 239, "band_gap_eV": 2.3, "magnetic_order": "none"}, "notes_on_the_results": {"notes": ["With 2% less and more volume (steps of 0.02 in ln V), and the shape and atoms relaxed, the pressure changes by +0.30 and −0.25 GPa, which is a bulk modulus of 13.6 GPa. Each 1% of volume changes a by 0.21%, b by 0.51% and c by 0.24%, and the angles too.", "The r²SCAN+rVV10 gap changes by −27 meV when squeezed and by +27 meV when stretched, so dE/d ln V is 1.35 eV and dE/dP is −99.3 meV per GPa.", "The least direct gap changes by −23 meV when squeezed and by +23 meV when stretched, so its dE/d ln V is 1.16 eV and its dE/dP is −85.0 meV per GPa."]}, "run_times": {"this_property": ["r²SCAN+rVV10 relaxation in a fixed cell, 7 runs (60 atoms, 72 k-points): from 23 s (2 steps) to 2.3 min (13 steps) on 16 vCPUs (Intel Xeon), summing to 9.2 min.", "r²SCAN+rVV10 single point with band energies, 3 runs (60 atoms, 20 k-points, bands at 34 k-points): 19 to 27 s each on 16 vCPUs (Intel Xeon), summing to 73 s.", "Together these used 2.8 vCPU-hours."]}}